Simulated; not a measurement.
{"formula": "Hf5Fe4Rh", "space_group": "P4/mmm", "property": "magnetic ground state among collinear orders", "method": {"name": "r²SCAN", "program": "dft", "known_error": "On metals of V to Ni other than oxides and halides in our tests, it told rightly whether a magnet has a net moment or is an antiferromagnet in 82 of 96, made strong magnets' net moments 14% too large on average, and gave moments to 13 of 22 that have no magnetic order. Its competing phases and elements may have used any of our builds. Put on one zero, their energies agreed within 0.13 meV per atom in nine of ten, but about one magnetic run in fifty ended in another state."}, "notes": ["The moments are spins alone, and a site's is that within a sphere whose radius is about 0.4 of its atom's shortest bond.", "A label such as Hf3 counts that element's sites, in the structure's order.", "The values with spin–orbit coupling rest on a further run, with no atom moved and the spins started along c. All the others leave it out.", "r²SCAN puts the magnetic metals Cr, Fe and Co too low in energy beside many of their compounds, so one that has been made can seem unstable, most of all where that element is among its competing phases.", "Plain r²SCAN's moments in the antiferromagnetic metals that we tested were about right where the measured ones are large, but 1 to 2 μB too high where those are about 2 μB or less. Plain r²SCAN also gives moments, small or large, to many metals that have no magnetic order."], "caution": "Some of these results are doubtful; see the notes after them.", "structure": {"cell": {"a": 3.18, "c": 15.674}, "sites": [["Hf", "1a", 0, 0, 0], ["Hf", "2g", 0, 0, 0.1969], ["Hf", "2g", 0, 0, 0.3932], ["Fe", "2h", 0.5, 0.5, 0.0995], ["Fe", "2h", 0.5, 0.5, 0.2993], ["Rh", "1d", 0.5, 0.5, 0.5]], "relaxed_in": "r²SCAN", "starting_structure": "a calculated one from the Alexandria database"}, "values": {"magnetic_order": "antiferromagnetic", "kind_of_order_is_decided_in_this_method": true, "net_moment_μB_per_formula_unit": 0.0, "site_moments_μB": {"Hf3": [0.16, -0.16], "Fe1": [1.2, -1.2], "Fe2": [1.19, -1.19], "Rh": [0.07, -0.07]}, "with_spin_orbit": {"sizes_of_spin_moments_μB": {"Hf": {"from": 0.0, "to": 0.16}, "Fe": 1.22}}, "without_it_on_the_same_k_points": {"sizes_of_spin_moments_μB": {"Hf": {"from": 0.0, "to": 0.16}, "Fe": 1.22}}, "list_of_orders": [{"order": "spins opposed in 2/5 of the Fe1–Fe1 pairs at 3.15 Å, none of the Fe1–Fe2 pairs at 3.17 Å and none of the Fe2–Fe2 pairs at 6.38 Å", "energy_meV_per_magnetic_atom": -15.6}, {"order": "the ground state's order (spins opposed in 1/5 of the Fe1–Fe1 pairs at 3.15 Å, all of the Fe1–Fe2 pairs at 3.17 Å and none of the Fe2–Fe2 pairs at 6.38 Å)", "energy_meV_per_magnetic_atom": -13.8}, {"order": "spins opposed in 1/5 of the Fe1–Fe1 pairs at 3.15 Å, all of the Fe1–Fe2 pairs at 3.17 Å and all of the Fe2–Fe2 pairs at 6.38 Å", "energy_meV_per_magnetic_atom": -10.6}, {"order": "parallel spins", "energy_meV_per_magnetic_atom": 0}, {"order": "spins opposed in all of the Fe1–Fe1 pairs at 3.15 Å, none of the Fe1–Fe2 pairs at 3.17 Å and none of the Fe2–Fe2 pairs at 6.38 Å (0.4 to 1.0 μB on Fe)", "energy_meV_per_magnetic_atom": 51}]}, "ground_state": {"method": "r²SCAN", "program": "dft", "energy_above_hull_meV_per_atom": 45}, "notes_on_the_results": {"notes": ["By their coarse meshes of k-points, the list's energies can be several meV off.", "Spins are opposed in all of the Fe1–Fe1 pairs at 3.12 Å and in all of the Fe1–Fe2 pairs at 3.13 Å.", "This is the lowest state found from 34 collinear starts. The list's distances and energies, per Fe, are from rougher runs with fewer k-points, on the structure relaxed from parallel spins. With the two compared states relaxed and with the full k-points, this state lies 21 meV per Fe below parallel spins. The order that is lowest in the list has no final run to set against this one, so the pattern of the opposed spins is in doubt. The list leaves out further states, from −7.4 up."]}}